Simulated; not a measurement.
{"fragment": "SiHBr3", "formula": "SiHBr3", "face": "hexagonal MoSi₂(10-11)", "about": "Part of a network of reactions for the thermal atomic layer deposition of MoSi2 on itself. The slab was cut from the crystal at rev-vdW-DF2's lattice (a = 4.612, c = 6.600 Å), and is 6.8 Å thick, with its lowest 45% of atoms held and Si outermost. In rev-vdW-DF2 it had the lowest surface energy, by only 0.7%, of 24 endings of 6 low-index faces that aren't polar, each in its smallest cell, at chemical potentials midway between those of the film's equilibria with its two neighbouring solids. In rev-vdW-DF2's tests of this slab with Cl, CO and an adatom, a finer k-mesh than the energies' moved an energy of adsorption by up to 0.02 eV (1.5%), a wider cell (where the site was the same) by 0.02 eV (1.3%), and more held layers by 0.03 eV (2.0%), where the percentages are of those energies' mean size. The solid MoSi2 of a cycle's reactions is the usual form, against which this one's static energy is +0.028 eV an atom in rev-vdW-DF2. The film is taken to be this form of the crystal, though it may grow in another, or be amorphous.", "method": "Plane-wave PAW DFT. rev-vdW-DF2 made the structures and vibrations, from starts that learned potentials proposed, and r²SCAN+rVV10, optB88-vdW and RPBE are single points on those structures. optB88-vdW is close kin to rev-vdW-DF2, so their agreement shows little, and RPBE has no dispersion, so it binds large fragments too weakly. A star marks what is adsorbed. Each fragment is alone in its cell on a clean face, where a film that grows is crowded and rough. Energies are electronic, with no zero-point energy unless they say so. The slab is Mo18Si42, with its lowest 27 atoms held, in a cell of 1.07 nm² by 25 Å, with a dipole correction. Its k-mesh is 2×2 shifted for structures and 3×3 for energies, which are extrapolated from a Gaussian smearing of 0.2 eV. Each energy had a search for lower electronic states. rev-vdW-DF2's also tested for a magnet, and the other methods have spin only where it found one. Free molecules and solids were relaxed in rev-vdW-DF2 too, in cells and meshes of their own, and each method has one cutoff for them and the slab. Atoms count as bonded within 1.22 times the sum of their covalent radii plus 0.1 Å, and hollows of different stacking aren't told apart. Wavenumbers are with the slab held still, so by the reduced mass the stretch of a bond to one of its atoms is too low, by up to about half where that atom is much the lighter.", "search": "The learned potential PET-MAD relaxed 112 starts, which were made by bringing the free molecule down onto the face, so a form that lies behind a barrier isn't among them. It then tried 64 changes to the lowest. Another learned potential relaxed 144 more starts. DFT relaxed 5 of the proposed structures.", "known_errors": ["Against 9 binding energies of H, O and small molecules on Ru, Rh and Ir, derived from measurements, the mean absolute error was 0.33 eV (29% of the mean size) in rev-vdW-DF2, 0.49 (43%) in r²SCAN+rVV10, 0.33 (29%) in optB88-vdW and 0.29 (25%) in RPBE. In rev-vdW-DF2, all of them were too strong. RPBE's error is mostly that of NH₃ and two alkanes, which it binds too weakly or not at all. In rev-vdW-DF2, 7 differences between them of over 0.2 eV (0.61 on average) were 25% off, and 100% had the right sign. So rev-vdW-DF2 missed our pass mark (0.2 eV and 25%, with differences under 50% off and 85% right in sign). Trends between faces are barely tested. No measured case had a halogen, a precursor or a large ligand, or was on Mo or a compound.", "A random 75 early fragments were searched again, about three times as hard and from another seed. In rev-vdW-DF2 that found a state over 0.1 eV lower (3% of a mean formation energy) in 6 of them, by at most 0.8 eV. The larger ones among them had had about 50 to 65 starts on PET-MAD, where later ones have 112."], "adsorption_energy_eV": {"reaction": "SiHBr3(g) → SiHBr3*", "rev-vdW-DF2": -0.51, "r²SCAN+rVV10": -0.52, "optB88-vdW": -0.63, "RPBE": 0.26, "range": "0.89 eV, 185% of their mean size (0.12 eV without RPBE)", "signs": "differ, but only by RPBE's"}, "formation_energy_eV": {"reaction": "3 HBr(g) + SiH4(g) → SiHBr3* + 3 H2(g)", "rev-vdW-DF2": -2.81, "r²SCAN+rVV10": -2.93, "optB88-vdW": -3.0, "RPBE": -1.79, "range": "1.21 eV, 46% of their mean size (0.19 eV without RPBE)", "signs": "agree"}, "desorption": {"about": "Whole, by detailed balance with an ideal gas, assuming that every collision sticks with no barrier, on 15 sites a nm². It may react sooner. The adsorbate's atoms vibrate harmonically on a rigid slab, with imaginary modes and those under 50 cm⁻¹ raised to that, which understates the entropy of what is loosely bound.", "°C": [200, 300, 400], "rev-vdW-DF2_zero_point_change_on_adsorbing_eV": 0.02, "free_energy_of_adsorption_at_10_Pa_eV": {"rev-vdW-DF2": [0.78, 1.03, 1.28], "r²SCAN+rVV10": [0.77, 1.02, 1.27], "optB88-vdW": [0.66, 0.91, 1.16]}, "log10_rate_constant_per_s": {"rev-vdW-DF2": [12.0, 12.7, 13.2], "r²SCAN+rVV10": [11.9, 12.6, 13.1], "optB88-vdW": [10.7, 11.7, 12.3], "range": [1.3, 1.0, 0.9]}, "unbound_at_this_structure_or_too_weakly_bound_for_a_rate_in": ["RPBE"]}, "in_rev-vdW-DF2": {"bonded": "no bond to the slab", "bonds_to_the_slab_Å": "none, and the nearest contact is 3.52 Å", "own_bonds_Å": {"Br1–Si2": 2.23, "Si2–H3": 1.48, "Si2–Br4": 2.22, "Si2–Br5": 2.21}, "bader_charge_e": -0.02, "bader_charges_e": {"Br1": -0.65, "Si2": 2.54, "H3": -0.61, "Br4": -0.66, "Br5": -0.65}, "work_function_eV": {"clean": 5.07, "with_it": 4.71}, "largest_move_of_a_slab_atom_Å": 0.01, "wavenumbers_cm-1": "11 13 15 27 31 33 100 100 156 339 439 449 728 732 2210", "poses_and_their_eV_above_it_on_the_structures_mesh": [["no bond to the slab", 0.0], ["no bond to the slab", 0.02]], "structure_Å": "Br1 0.00 0.00 2.81; Si2 -1.88 -0.76 3.71; H3 -1.67 -0.94 5.16; Br4 -2.41 -2.72 2.81; Br5 -3.52 0.69 3.39"}, "run_times": ["a search for a fragment's poses with the learned potential PET-MAD (65 atoms): 350 s on 16 vCPUs (AMD EPYC).", "relaxations with a learned potential, and not DFT (65 atoms): 14 s on one shared H100.", "rev-vdW-DF2 relaxation of a slab, 6 runs (60 to 65 atoms): 35 to 162 s each on 16 vCPUs (Intel Xeon).", "rev-vdW-DF2 single point on a slab, with a search for lower electronic states, 3 runs (60 to 65 atoms): 21 to 159 s each on 16 vCPUs (AMD EPYC, Intel Xeon).", "r²SCAN+rVV10 single point on a slab, with a search for lower electronic states, 2 runs (60 to 65 atoms): 73 to 94 s each on 16 vCPUs (AMD EPYC, Intel Xeon).", "optB88-vdW single point on a slab, with a search for lower electronic states, 2 runs (60 to 65 atoms): 23 to 38 s each on 16 vCPUs (AMD EPYC, Intel Xeon).", "RPBE single point on a slab, with a search for lower electronic states, 2 runs (60 to 65 atoms): 19 to 33 s each on 16 vCPUs (AMD EPYC, Intel Xeon).", "rev-vdW-DF2 force constants of an adsorbate by finite differences in the DFT code (65 atoms): 323 s on 16 vCPUs (AMD EPYC)."]}